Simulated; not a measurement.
{"formula": "BaHgCr2O8", "space_group": "R-3", "property": "band gap", "method": {"name": "HSE06, without phonons or spin–orbit coupling, but for the values that name the coupling", "program": "dft", "known_error": "We have no test on chromates, and in our tests on 35 oxides of other early transition metals with wide gaps, HSE06 lay 1.0 eV above the measured edge of absorption on average."}, "notes": ["The chromate ion also absorbs light below this gap, by an excitation within the ion, so the gap is no edge of absorption.", "HSE06's band edges were sought on its k-mesh, at points where the ground state's bands lie at or near their edges, and where its own levels pointed to a narrower gap. So a place that symmetry doesn't fix is usually taken from those bands, and is only rough.", "The change that spin–orbit coupling makes to the gap is from HSE06 made self-consistent with it.", "Coordinates of k are in the reciprocal axes of the conventional cell."], "structure": {"cell": {"a": 5.201, "c": 22.21}, "sites": [["Ba", "3a", 0, 0, 0], ["Hg", "3b", 0, 0, 0.5], ["Cr", "6c", 0, 0, 0.2502], ["O", "6c", 0, 0, 0.3238], ["O", "18f", 0.0193, 0.3115, 0.7717]], "relaxed_in": "r²SCAN", "starting_structure": "a calculated one from the Alexandria database"}, "values": {"band_gap_eV": 3.51, "gap_type": "indirect", "valence_top_at": "zone-boundary point k = (0.5, 0, 0.5)", "conduction_bottom_at": "near k = (0.64, −0.34, 0.94)", "least_direct_gap_eV": 3.58, "least_direct_gap_at": "near k = (0.58, −0.38, 0.93)", "band_gap_with_spin_orbit_eV": 3.47, "least_direct_gap_with_spin_orbit_eV": 3.54}, "ground_state": {"method": "r²SCAN", "program": "dft", "energy_above_hull_meV_per_atom": 27, "band_gap_eV": 2.46, "band_gap_with_spin_orbit_eV": 2.41, "magnetic_order": "none"}, "run_times": {"this_property": ["HSE06 single point with band energies, 2 runs (12 atoms): 15 s (25 k-points, bands at 3 k-points) and 23 s (49 k-points, bands at 5 k-points) on 16 vCPUs (Intel Xeon).", "HSE06+SOC single point with band energies (12 atoms, 25 k-points, bands at 3 k-points): 67 s on 16 vCPUs (Intel Xeon).", "Together these used 28 vCPU-minutes."]}}